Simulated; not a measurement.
{"formula": "W3MoS8", "space_group": "P-6m2", "property": "electronic permittivity and Born charges", "method": {"name": "HSE06 perturbation theory, with the ions held, on the structure from r²SCAN+rVV10", "program": "dft", "known_error": "In our tests of HSE06 on 19 crystals without moments, the electronic permittivity was typically 2% from the measured one, and at worst 35% too low."}, "notes": ["Those differ slightly, which adds to the error of any difference between the runs, and can by itself fail a check.", "The indices and the reflectance, at normal incidence, hold well below the gap and above the vibrations, and the polarisability is by Clausius and Mossotti's relation. A single permittivity is a mean over directions, and the single index and the reflectance follow from the mean electronic permittivity. The principal indices are listed lowest first, and the birefringence is their spread.", "Tensors have x along a and y in the plane of a and b, and a Born tensor is that of the atom at its site's listed position, with a row for each direction of the field. An element's sites are numbered in the structure's order.", "The structure's stability wasn't tested in HSE06.", "The values leave out spin–orbit coupling."], "caution": "Some of these results are doubtful; see the notes after them.", "structure": {"cell": {"a": 3.171, "c": 24.954}, "sites": [["W", "1a", 0, 0, 0], ["W", "2h", "1/3", "2/3", 0.2503], ["Mo", "1b", 0, 0, 0.5], ["S", "2g", 0, 0, 0.1876], ["S", "2g", 0, 0, 0.3129], ["S", "2h", "1/3", "2/3", 0.0626], ["S", "2h", "1/3", "2/3", 0.4376]], "relaxed_in": "r²SCAN+rVV10", "starting_structure": "a calculated one from the Alexandria database"}, "values": {"electronic_permittivity": 10.5, "refractive_index": 3.24, "principal_refractive_indices": [2.288, 3.629, 3.629], "birefringence": 1.341, "reflectance_below_the_gap": 0.28, "electronic_polarisability_Å3_per_formula_unit": 39.4, "electronic_permittivity_tensor": [[13.2, 0, 0], [0, 13.2, 0], [0, 0, 5.24]], "born_charges_e": [{"site": "W1", "mean": -0.45, "tensor": [[-0.52, 0, 0], [0, -0.52, 0], [0, 0, -0.31]]}, {"site": "W2", "mean": -0.45, "tensor": [[-0.52, 0, 0], [0, -0.52, 0], [0, 0, -0.31]]}, {"site": "Mo", "mean": -0.81, "tensor": [[-1.01, 0, 0], [0, -1.01, 0], [0, 0, -0.43]]}, {"site": "S1", "mean": 0.22, "tensor": [[0.26, 0, 0], [0, 0.26, 0], [0, 0, 0.15]]}, {"site": "S2", "mean": 0.22, "tensor": [[0.26, 0, 0], [0, 0.26, 0], [0, 0, 0.15]]}, {"site": "S3", "mean": 0.22, "tensor": [[0.26, 0, 0], [0, 0.26, 0], [0, 0, 0.15]]}, {"site": "S4", "mean": 0.41, "tensor": [[0.5, 0, 0], [0, 0.5, 0], [0, 0, 0.23]]}]}, "ground_state": {"method": "r²SCAN+rVV10", "program": "dft", "energy_above_hull_meV_per_atom": 0, "magnetic_order": "none"}, "notes_on_the_results": {"notes": ["The field's k-mesh was a little too coarse. So HSE06's response is corrected by two thirds of the change that r²SCAN shows from that mesh to a converged one, since HSE06's electronic permittivity changed by about that share in our tests. Uncorrected, the mean electronic permittivity is 10.39.", "Where the gap without exact exchange is narrow or closed, as it is here, HSE06's electronic permittivity can be far off.", "The remaining notes are on the crystal's structure and ground state.", "The crystal's relaxation began in space group P3m1 with 12 atoms in the primitive cell, and ended within 0.03 Å of the higher symmetry of space group P-6m2.", "At its size, the gap in r²SCAN+rVV10 is typically 20 to 40% too narrow, by our tests, and can be under half the real one."]}, "run_times": {"this_property": ["HSE06 single point (12 atoms, 36 k-points): 18 s on 16 vCPUs (AMD EPYC).", "HSE06 DFPT permittivity and Born charges with their ground state (12 atoms, 36 k-points): 5.2 min on 16 vCPUs (AMD EPYC).", "r²SCAN DFPT permittivity and Born charges with their ground state (12 atoms, 36 k-points): 53 s on 4 vCPUs (AMD EPYC).", "r²SCAN DFPT permittivity and Born charges with their ground state (12 atoms, 162 k-points, 162-point k-mesh for the density and further k-points of its own for the field's response): 23 s on 16 vCPUs (AMD EPYC).", "Together these used 98 vCPU-minutes."]}}